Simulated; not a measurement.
{"formula": "Pd7Ge", "space_group": "Fm-3m", "property": "Bader charges", "method": {"name": "r²SCAN, with Bader's analysis of the density", "program": "our DFT code", "known_error": "In our tests on over 100 crystals, our DFT code's and VASP's mean charges of an element differed by 0.01 e in the median, and by about 0.3 e at most, in perchlorates, where our DFT code's match a calculation with all the electrons."}, "notes": ["A Bader charge is not an oxidation state: in a salt it's usually smaller, and in an alloy it also counts how the atoms share the space.", "Our own script averages the atoms' charges, and gives any maximum of the density on a bond between two like atoms of a non-metal or metalloid to those atoms.", "Electrons between the atoms, as in an electride, count as an atom's unless the density has a maximum there."], "structure": {"cell": {"a": 7.801}, "sites": [["Pd", "4a", 0, 0, 0], ["Pd", "24d", 0, 0.25, 0.25], ["Ge", "4b", 0.5, 0.5, 0.5]], "relaxed_in": "r²SCAN", "starting_structure": "a calculated one from the Alexandria database"}, "values": {"mean_charges_e": {"Pd": -0.07, "Ge": 0.49}, "mean_basin_volumes_Å3": {"Pd": 15.0, "Ge": 13.7}}, "ground_state": {"method": "r²SCAN", "program": "our DFT code", "energy_above_hull_meV_per_atom": 48, "magnetic_order": "none"}, "run_times": {"this_property": ["Our DFT code, r²SCAN single point with Bader charges (8 atoms, 9×9×9 k-mesh): 10 s on 4 vCPUs (AMD EPYC)."]}}